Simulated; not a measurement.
{"formula": "Ti4Mn3Ga", "space_group": "Pmmm", "property": "orbital make-up of the electronic states", "method": {"name": "r²SCAN, with Löwdin's projections of the states", "program": "our DFT code", "known_error": "In our tests on 61 crystals, our DFT code and VASP agreed within 0.05 eV on a centre and 1 point on a share nine times in ten, but another choice of orbitals often changes a share by 10 to 60% of itself, and typically moves a centre by 0.1 eV, or by 0.3 for an early metal's d and 0.7 for a metal's p."}, "notes": ["Our DFT code projects the states on free atoms' orbitals, made orthogonal by Löwdin's method, and our own script averages over energy, so counts and shares are approximate.", "A shell's centre is the mean energy of the middle 80% of its filled states, over all its element's atoms, and its marks are the means around their 10% and 90% points. Its count includes its share of the bonds, so a formally empty shell has one too.", "Energies are from the Fermi level, and states are counted down to −12 eV, or −17 for Ti 3d, Ga 4s and Ga 4p. A shell may have gaps between its marks, so its centre is a mean and needn't be a level. Weight in a distant band can pull a mark far out, and the centre too.", "Densities of states are of both spins, and are converged to about 5%, except beside narrow peaks and in dips. Those at the Fermi level are averaged over about 0.1 eV, so beside a steep edge they take in its tail.", "The rest of the states lies in shells that aren't named, such as most elements' outer s, or in no orbital, as between the atoms. Most metals' empty p shells aren't projected on, so their neighbours' counts and shares take in part of that weight.", "The remaining notes are on the crystal's structure and ground state.", "r²SCAN can give a metal moments that are too large, or that the real one lacks, and can choose the wrong order."], "caution": "The crystal's structure or ground state is in some doubt; see the notes after the results.", "values": {"filled_shells": {"Ti 3d": {"electrons_per_atom": 2.9, "centre_eV": -1.71, "lower_mark_eV": -3.5, "upper_mark_eV": -0.4}, "Mn 3d": {"electrons_per_atom": 5.9, "centre_eV": -1.92, "lower_mark_eV": -3.1, "upper_mark_eV": -0.5}, "Ga 4s": {"electrons_per_atom": 1.2, "centre_eV": -7.0, "lower_mark_eV": -8.7, "upper_mark_eV": -3.5}, "Ga 4p": {"electrons_per_atom": 2.7, "centre_eV": -2.81, "lower_mark_eV": -5.6, "upper_mark_eV": -0.8}}, "states_at_the_fermi_level_per_eV_per_atom": 0.78, "mean_states_per_eV_per_atom_in_ranges_from_the_fermi_level": {"−1.5 to 0 eV": 1.07, "−0.3 to 0 eV": 0.95, "0 to 0.3 eV": 0.7, "0 to 1.5 eV": 0.84}, "shares_at_the_fermi_level_percent": {"Mn 3d": 44, "Ti 3d": 41, "Ga 4p": 3, "the rest": 12}, "states_at_the_fermi_level_per_eV_per_atom_of_its_element": {"Ti 3d": 0.63, "Mn 3d": 0.91, "Ga 4s": 0.024, "Ga 4p": 0.19}}, "structure": {"cell": {"a": 3.09, "b": 4.403, "c": 8.497}, "sites": [["Ti", "1a", 0, 0, 0], ["Ti", "1c", 0, 0, 0.5], ["Ti", "2r", 0, 0.5, 0.2354], ["Mn", "1f", 0.5, 0.5, 0], ["Mn", "2s", 0.5, 0, 0.2496], ["Ga", "1h", 0.5, 0.5, 0.5]], "relaxed_in": "r²SCAN", "starting_structure": "a calculated one from the Alexandria database"}, "ground_state": {"method": "r²SCAN", "program": "our DFT code", "energy_above_hull_meV_per_atom": 34, "magnetic_order": "ferrimagnetic", "kind_of_order_is_decided_in_this_method": false}, "notes_on_the_results": {"notes": ["Within 1.5 eV of the Fermi level the density of states, per eV and atom and averaged over about 0.1 eV, is highest (1.28) at −0.85 eV. Within 1.5 eV of the Fermi level it is lowest (0.65) at +0.30 eV.", "The remaining notes are on the crystal's structure and ground state.", "Another structure of this formula, one built by analogy with a form of Ti₄Mn₃Fe, in space group P4/mmm, lies 27 meV per atom below the crystal.", "The magnetic order is undecided, since the lowest states are too close to rank with confidence."]}, "run_times": {"this_property": ["Our DFT code, r²SCAN single point with density of states (8 atoms, 480 k-points, 2,520-point k-mesh for the density of states, spin-polarised): 64 s on 16 vCPUs (AMD EPYC)."]}}